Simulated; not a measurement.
{"formula": "Ta2RhPd", "space_group": "I4/mmm", "property": "Bader charges", "method": {"name": "r²SCAN, with Bader's analysis of the density", "program": "our DFT code", "known_error": "In our tests on over 100 crystals, our DFT code's and VASP's mean charges of an element differed by 0.01 e in the median, and by about 0.3 e at most, in perchlorates, where our DFT code's match a calculation with all the electrons."}, "notes": ["A Bader charge is not an oxidation state: in a salt it's usually smaller, and in an alloy it also counts how the atoms share the space.", "Our own script averages the atoms' charges, and gives any maximum of the density on a bond between two like atoms of a non-metal or metalloid to those atoms.", "Electrons between the atoms, as in an electride, count as an atom's unless the density has a maximum there.", "The values leave out spin–orbit coupling."], "structure": {"cell": {"a": 3.992, "c": 7.93}, "sites": [["Ta", "4d", 0, 0.5, 0.25], ["Rh", "2a", 0, 0, 0], ["Pd", "2b", 0, 0, 0.5]], "relaxed_in": "r²SCAN", "starting_structure": "a calculated one from the Alexandria database"}, "values": {"mean_charges_e": {"Ta": 1.0, "Rh": -1.03, "Pd": -0.98}, "mean_basin_volumes_Å3": {"Ta": 14.2, "Rh": 17.6, "Pd": 17.1}}, "ground_state": {"method": "r²SCAN", "program": "our DFT code", "energy_above_hull_meV_per_atom": 70, "magnetic_order": "none"}, "run_times": {"this_property": ["Our DFT code, r²SCAN single point with Bader charges (4 atoms, 3,456 k-points): 19 s on 4 vCPUs (AMD EPYC)."]}}